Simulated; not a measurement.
{"material": "amorphous SiO₂/largely crystalline HfO₂ with an oxide layer of 50% Mg and 50% Th", "family": "dipole layers between amorphous silica and largely crystalline hafnia", "design": {"dopant": "Th", "codopant": "Mg", "share": 50}, "added_cations_1e14_per_cm2": {"Mg": 3.63, "Th": 3.63}, "method": "Learned potentials made this structure. NEP89 quenched the two films, and PET-MAD relaxed them, and then, with every mass set to 25 u, melted the middle of the stack at 5000 K, held it at 3200 K for 4.5 ps, cooled it to 1400 K in 9 ps and then to 100 K, and relaxed it. r²SCAN at 500 eV (PAW, Γ point, dipole correction) then relaxed it for up to 12 steps, towards 0.12 eV/Å. Atoms tagged 0 stayed where the potentials put them, and those tagged 2 moved as one body. The undoped stacks' and crystalline oxides' values were calculated beforehand in the DFT code, with the same PAW files. A threshold shift is the vacuum step of a blank, which is the same stack with a layer of HfO₂, less this stack's.", "check_against_measurements": "This method missed its check: for six elements, differences between mean shifts were 0.32 V off, where 0.25 was allowed and predicting no change gives 0.44. That supports a large change's direction, and not its size. The other quantities are unchecked. No measured shift was compared for Th.", "limits": "There is no silicon channel, gate metal or fixed charge, and the layer was put at the interface by hand. The potentials have no explicit long-range electrostatics. PET-MAD's energies favour large dipoles more than r²SCAN's do, so it probably exaggerates differences between layers. The slab's free faces can set its gap. The melt's height is fixed by an assumed volume for each oxide, which the added thickness mostly repeats.", "note": "This is one small glass. Its step scatters from glass to glass by 0.6 to 1.2 V, depending on the layer, so only the mean of many is a prediction. A state's shares are as the DFT code divides it among the atoms, and another division would give other shares.", "zero_of_the_shifts": "The blank only adds HfO₂ to HfO₂, which should shift nothing, yet its vacuum step lies 0.26 ± 0.05 V from that of the stack with no layer, for an unknown cause. So the zero of these shifts is unsure by about that much, and those from the blank were mostly more negative than the measured ones.", "threshold_shift_of_all_cells_V": {"mean": -0.279, "standard_error": 0.066, "cells": 128, "mean_from_the_stack_with_no_layer": -0.014}, "r2SCAN": {"vacuum_step_hafnia_less_silica_eV": 1.108, "slab_gap_eV": 3.067, "highest_filled_state_shares": {"O": 0.95, "Si": 0.0, "Hf": 0.05, "Th": 0.0, "Mg": 0.0}, "lowest_empty_state_shares": {"O": 0.69, "Si": 0.26, "Hf": 0.0, "Th": 0.04, "Mg": 0.01}, "threshold_shift_V": -2.447, "largest_force_left_eV_per_angstrom": 0.116, "dopants": {"Mg": {"effective_coordination_number": 4.21, "oxygen_bond_angstrom": 2.024, "share_of_its_oxygens_on_Si": 0.56, "share_of_its_oxygens_on_Hf": 0.67}, "Th": {"effective_coordination_number": 5.13, "oxygen_bond_angstrom": 2.305, "share_of_its_oxygens_on_Si": 0.43, "share_of_its_oxygens_on_Hf": 0.52}}, "Si_O_Si_bridges": 39, "oxygens_on_one_Si": 17, "O_O_bonds": 0}, "structure_from_the_learned_potentials": {"cell_angstrom": [10.5, 10.5, 29.0], "elements": "O Si O O O O Si O O O Si O O O Si O O Si O Si O Si O O O Si O Si Si O Si Si O O O O Si O O O O O Si O O O O O Si Si Si Si O O O O O O O O Si O O Si Si Si O O Si O Si O Hf O O O Hf Hf Hf O O O Hf Hf O O O Hf Hf O O Hf O O O O Hf O O Hf Hf Hf O O O O O O Hf O Hf O O O O O Hf O Hf Hf O Hf O Hf O O O O O O Hf O Hf O O O O O Hf Hf O O O O O O Th O O O O Mg O Mg Th Th O O Mg Mg O O Th O", "tags": "10101111011001011011101010001011110111000010000100101010010000010110110022222221112212211212111112211222112221112121212121212121221122121211121111111111111111111111", "positions_angstrom": [[9.134, 2.941, 20.005], [9.276, 6.598, 8.915], [1.622, 10.028, 10.673], [2.996, 5.014, 5.198], [8.233, 3.128, 10.595], [5.368, 9.38, 12.239], [0.1, 4.913, 13.535], [8.245, 10.361, 13.488], [1.563, 6.036, 6.929], [8.561, 5.952, 10.278], [8.768, 10.152, 15.063], [9.256, 2.443, 7.482], [2.486, 1.594, 8.922], [5.205, 9.33, 16.131], [8.118, 1.306, 7.371], [8.799, 0.476, 10.955], [3.829, 0.81, 11.302], [5.619, 5.34, 8.469], [4.059, 6.932, 13.86], [2.914, 0.273, 10.084], [5.308, 5.284, 10.043], [3.418, 9.474, 7.452], [4.321, 3.719, 12.044], [8.483, 7.932, 8.396], [6.779, 2.662, 15.361], [4.455, 5.193, 5.901], [5.246, 6.572, 5.538], [1.819, 4.564, 6.265], [6.916, 3.647, 16.655], [4.248, 5.209, 7.558], [5.333, 0.461, 12.039], [1.754, 3.076, 9.818], [0.494, 3.458, 14.082], [9.766, 5.98, 14.453], [0.328, 7.123, 8.861], [10.226, 9.073, 12.313], [8.727, 9.761, 12.067], [2.927, 4.18, 9.814], [0.644, 3.569, 8.769], [4.739, 2.2, 7.615], [10.146, 8.079, 6.487], [4.772, 8.794, 6.876], [2.784, 6.742, 12.895], [6.522, 4.073, 7.95], [7.016, 1.912, 6.337], [3.622, 9.763, 9.054], [6.17, 6.789, 7.996], [6.325, 1.232, 11.03], [5.922, 2.996, 6.859], [5.887, 7.631, 6.623], [7.731, 1.575, 10.352], [8.675, 8.676, 6.971], [7.86, 8.485, 11.639], [8.685, 10.321, 7.02], [1.49, 2.438, 11.215], [0.257, 4.085, 6.162], [2.465, 3.141, 6.786], [9.817, 4.678, 12.118], [2.119, 8.528, 7.305], [7.323, 1.287, 8.786], [10.026, 3.853, 7.616], [3.101, 0.407, 6.719], [5.366, 3.873, 5.599], [1.279, 9.566, 12.199], [0.922, 7.451, 7.368], [8.405, 4.626, 11.322], [7.122, 4.873, 12.298], [9.201, 5.213, 8.016], [3.99, 4.77, 10.908], [3.48, 6.219, 11.497], [3.167, 1.871, 7.467], [7.318, 8.254, 6.133], [9.527, 2.608, 22.273], [8.172, 9.612, 23.733], [2.921, 6.108, 23.743], [8.172, 6.107, 23.735], [9.54, 6.106, 22.266], [6.87, 4.355, 23.372], [9.539, 9.609, 22.264], [1.1, 4.876, 18.797], [7.453, 10.413, 15.995], [1.386, 7.719, 18.804], [1.625, 7.857, 23.373], [6.877, 7.858, 23.364], [9.172, 8.542, 15.156], [8.113, 0.872, 21.783], [5.722, 2.61, 23.801], [3.492, 3.452, 16.406], [8.329, 6.818, 16.055], [2.863, 4.35, 21.792], [2.136, 4.876, 16.086], [1.617, 0.86, 23.38], [10.203, 2.844, 17.599], [10.02, 6.353, 17.333], [8.416, 8.244, 17.799], [10.059, 0.573, 15.289], [5.501, 0.78, 15.459], [0.469, 2.608, 23.802], [5.392, 4.355, 21.988], [6.935, 3.347, 20.02], [2.647, 4.164, 19.721], [4.287, 6.108, 22.27], [0.144, 4.355, 21.99], [5.732, 6.113, 23.793], [1.522, 0.201, 13.27], [6.089, 0.194, 18.679], [2.876, 7.86, 21.789], [5.391, 0.862, 21.988], [4.275, 2.609, 22.279], [2.313, 2.194, 19.324], [4.289, 0.891, 19.033], [4.06, 9.772, 20.264], [5.733, 9.606, 23.794], [4.477, 1.649, 17.023], [5.402, 7.859, 21.976], [3.14, 9.877, 18.055], [6.87, 0.861, 23.372], [4.965, 2.608, 20.133], [4.287, 9.61, 22.272], [9.882, 7.852, 19.17], [2.913, 2.611, 23.761], [5.242, 5.926, 18.296], [8.114, 4.349, 21.784], [9.613, 4.537, 18.451], [0.48, 6.111, 23.797], [3.587, 7.01, 17.376], [2.921, 9.611, 23.744], [3.856, 4.314, 18.238], [0.143, 0.862, 21.989], [2.862, 0.872, 21.794], [1.631, 6.502, 17.008], [4.156, 3.339, 14.57], [1.619, 4.355, 23.379], [8.164, 2.61, 23.752], [5.395, 7.93, 18.931], [0.154, 7.858, 21.98], [6.713, 5.128, 19.393], [8.127, 7.86, 21.779], [6.533, 9.07, 17.69], [3.369, 8.146, 19.366], [9.798, 9.625, 20.101], [0.479, 9.605, 23.796], [3.864, 6.088, 20.036], [6.448, 6.972, 16.859], [6.872, 7.095, 14.386], [2.01, 8.174, 12.649], [2.042, 10.186, 16.095], [9.482, 6.09, 20.009], [0.484, 10.42, 17.682], [8.198, 4.732, 16.662], [2.014, 2.082, 15.792], [0.058, 2.421, 15.732], [5.549, 1.364, 13.369], [5.838, 3.391, 13.456], [6.23, 7.255, 12.4], [0.17, 1.189, 19.258], [3.671, 0.414, 14.675], [1.523, 5.76, 13.236], [0.158, 7.733, 14.137], [4.989, 7.43, 15.545], [1.469, 7.926, 15.6], [5.55, 4.548, 16.619], [2.595, 2.215, 13.397], [7.166, 2.883, 18.086]]}, "structure_after_r2SCAN": {"cell_angstrom": [10.5, 10.5, 29.0], "elements": "O Si O O O O Si O O O Si O O O Si O O Si O Si O Si O O O Si O Si Si O Si Si O O O O Si O O O O O Si O O O O O Si Si Si Si O O O O O O O O Si O O Si Si Si O O Si O Si O Hf O O O Hf Hf Hf O O O Hf Hf O O O Hf Hf O O Hf O O O O Hf O O Hf Hf Hf O O O O O O Hf O Hf O O O O O Hf O Hf Hf O Hf O Hf O O O O O O Hf O Hf O O O O O Hf Hf O O O O O O Th O O O O Mg O Mg Th Th O O Mg Mg O O Th O", "tags": "10101111011001011011101010001011110111000010000100101010010000010110110022222221112212211212111112211222112221112121212121212121221122121211121111111111111111111111", "positions_angstrom": [[8.876, 3.413, 19.867], [9.276, 6.598, 8.915], [1.539, 10.158, 10.585], [2.996, 5.014, 5.198], [8.142, 3.235, 10.551], [5.283, 9.534, 12.265], [0.005, 5.15, 13.427], [8.125, 10.6, 13.34], [1.563, 6.036, 6.929], [8.454, 6.02, 10.215], [8.583, 10.485, 14.943], [9.256, 2.443, 7.482], [2.486, 1.594, 8.922], [5.035, 9.694, 16.026], [8.118, 1.306, 7.371], [8.831, 0.606, 10.871], [3.797, 0.905, 11.24], [5.619, 5.34, 8.469], [3.965, 7.111, 13.728], [2.902, 0.301, 10.06], [5.288, 5.319, 10.024], [3.418, 9.474, 7.452], [4.23, 3.831, 12.0], [8.483, 7.932, 8.396], [6.605, 3.046, 15.259], [4.455, 5.193, 5.901], [5.246, 6.572, 5.538], [1.819, 4.564, 6.265], [6.684, 4.052, 16.539], [4.248, 5.209, 7.558], [5.272, 0.611, 12.044], [1.756, 3.116, 9.81], [0.351, 3.696, 13.996], [9.66, 6.241, 14.278], [0.328, 7.123, 8.861], [10.143, 9.195, 12.264], [8.653, 9.908, 11.986], [2.918, 4.223, 9.74], [0.644, 3.569, 8.769], [4.739, 2.2, 7.615], [10.146, 8.079, 6.487], [4.772, 8.794, 6.876], [2.702, 6.895, 12.754], [6.522, 4.073, 7.95], [7.016, 1.912, 6.337], [3.622, 9.763, 9.054], [6.17, 6.789, 7.996], [6.313, 1.286, 11.016], [5.922, 2.996, 6.859], [5.887, 7.631, 6.623], [7.704, 1.664, 10.338], [8.675, 8.676, 6.971], [7.778, 8.654, 11.521], [8.685, 10.321, 7.02], [1.427, 2.527, 11.197], [0.257, 4.085, 6.162], [2.465, 3.141, 6.786], [9.744, 4.833, 12.007], [2.119, 8.528, 7.305], [7.323, 1.287, 8.786], [10.026, 3.853, 7.616], [3.101, 0.407, 6.719], [5.366, 3.873, 5.599], [1.198, 9.704, 12.121], [0.922, 7.451, 7.368], [8.305, 4.726, 11.294], [7.032, 5.0, 12.259], [9.201, 5.213, 8.016], [3.934, 4.863, 10.856], [3.428, 6.338, 11.365], [3.167, 1.871, 7.467], [7.318, 8.254, 6.133], [9.179, 3.099, 22.107], [7.824, 10.103, 23.567], [2.574, 6.599, 23.577], [7.824, 6.599, 23.569], [9.192, 6.598, 22.1], [6.522, 4.846, 23.206], [9.192, 10.1, 22.098], [0.858, 5.303, 18.635], [7.273, 10.794, 15.852], [1.168, 8.135, 18.62], [1.277, 8.349, 23.207], [6.529, 8.35, 23.198], [8.984, 8.878, 15.067], [7.766, 1.363, 21.617], [5.374, 3.101, 23.635], [3.271, 3.816, 16.31], [8.086, 7.201, 15.99], [2.516, 4.842, 21.626], [1.892, 5.21, 15.927], [1.269, 1.351, 23.214], [9.951, 3.258, 17.483], [9.808, 6.754, 17.175], [8.185, 8.643, 17.674], [9.874, 0.914, 15.149], [5.3, 1.143, 15.42], [0.122, 3.099, 23.636], [5.045, 4.847, 21.822], [6.657, 3.779, 19.887], [2.396, 4.592, 19.563], [3.94, 6.6, 22.104], [-0.204, 4.847, 21.824], [5.384, 6.604, 23.627], [1.411, 0.338, 13.19], [5.858, 0.614, 18.548], [2.528, 8.351, 21.623], [5.044, 1.353, 21.822], [3.927, 3.101, 22.114], [2.062, 2.642, 19.11], [4.052, 1.331, 18.901], [3.744, 10.232, 20.105], [5.385, 10.098, 23.628], [4.292, 2.079, 16.942], [5.054, 8.351, 21.81], [2.946, 10.287, 17.871], [6.522, 1.352, 23.206], [4.668, 3.086, 19.963], [3.939, 10.101, 22.106], [9.679, 8.319, 19.014], [2.565, 3.102, 23.595], [4.99, 6.35, 18.161], [7.766, 4.84, 21.618], [9.363, 4.975, 18.326], [0.132, 6.603, 23.631], [3.373, 7.411, 17.166], [2.573, 10.102, 23.578], [3.599, 4.778, 18.081], [-0.204, 1.354, 21.823], [2.514, 1.363, 21.628], [1.421, 6.835, 16.867], [3.994, 3.591, 14.502], [1.271, 4.846, 23.213], [7.816, 3.101, 23.586], [5.133, 8.349, 18.813], [-0.194, 8.35, 21.814], [6.472, 5.548, 19.226], [7.779, 8.352, 21.613], [6.305, 9.463, 17.612], [3.116, 8.586, 19.213], [9.489, 10.087, 19.942], [0.132, 10.097, 23.63], [3.573, 6.538, 19.869], [6.215, 7.378, 16.757], [6.761, 7.345, 14.296], [1.992, 8.328, 12.436], [1.756, 10.482, 16.01], [9.229, 6.566, 19.835], [0.211, 10.746, 17.593], [7.961, 5.138, 16.559], [1.814, 2.384, 15.728], [-0.143, 2.756, 15.655], [5.444, 1.574, 13.325], [5.727, 3.622, 13.434], [6.136, 7.422, 12.333], [-0.115, 1.618, 19.117], [3.473, 0.742, 14.621], [1.465, 5.89, 13.053], [-0.081, 8.017, 14.057], [4.744, 7.803, 15.448], [1.274, 8.233, 15.43], [5.318, 4.95, 16.477], [2.433, 2.424, 13.384], [6.903, 3.289, 17.968]]}, "run_times": ["melt and quench of 2 cells with the learned potential PET-MAD, 64 runs (164 atoms): 2,047 to 6,307 s each on 4 vCPUs (AMD EPYC, Intel Xeon).", "r²SCAN relaxation, 128 runs (164 atoms): 174 to 1,179 s each on 16 vCPUs (AMD EPYC, Intel Xeon).", "HSE06 single point, 4 runs (164 atoms): 700 to 747 s each on 16 vCPUs (AMD EPYC)."]}